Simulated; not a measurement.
{"formula": "K2NiO2", "space_group": "I4/mmm", "property": "relaxed structure and formation energy", "method": {"name": "r²SCAN+U (U = 2.4 eV on Ni)", "program": "dft", "known_error": "On oxides and halides with a U in our tests, it missed measured formation enthalpies by 0.03 eV per atom and volumes by 1% on average. Its competing phases and elements may have used one too. Put on one zero, their energies agreed within 0.13 meV per atom in nine of ten, but about one magnetic run in fifty ended in another state."}, "notes": ["A learned potential took the relaxation's first steps, and DFT finished it. No distortion of lower symmetry was looked for, except any that an order of spins or orbitals brings, so the crystal may be unstable against one.", "The hull is built from a list of measured and predicted phases of these elements, in the same method. Most of those were relaxed by a learned potential and then loosely by DFT, which in a few left the potential's cell as it was.", "The energies of the metals with a U, and of O₂, F₂ and Cl₂, each have a shift that is fitted to measured formation enthalpies.", "The formation energy is relative to bcc K, Ni's fitted energy and O₂'s fitted energy.", "Its gap is called direct or indirect in the zone of the magnetic cell, which is twice as large as the crystal's primitive cell and folds its bands.", "In our tests on oxides, the gap in r²SCAN with a U missed measured ones by 0.5 eV on average, and was about as often too wide as too narrow.", "r²SCAN+U can choose the wrong magnetic order, or give one to a crystal that really has none."], "caution": "Some of these results are doubtful; see the notes after them.", "structure": {"cell": {"a": 3.913, "c": 12.846}, "sites": [["K", "4e", 0, 0, 0.3431], ["Ni", "2a", 0, 0, 0], ["O", "4e", 0, 0, 0.1321]], "relaxed_in": "r²SCAN+U (U = 2.4 eV on Ni)", "before_relaxation": {"source": "a measured one from the Crystallography Open Database", "space_group": "I4/mmm", "cell": {"a": 3.953, "c": 12.838}, "sites": [["K", "4e", 0, 0, 0.3426], ["Ni", "2a", 0, 0, 0], ["O", "4e", 0, 0, 0.1314]]}}, "values": {"formation_energy_eV_per_atom": -1.291, "energy_above_hull_meV_per_atom": 0, "band_gap_eV": 2.63, "gap_is_direct": false, "least_direct_gap_eV": 2.75, "density_g_per_cm3": 2.85, "volume_Å3_per_atom": 19.67, "magnetic_order": "antiferromagnetic", "kind_of_order_is_decided_in_this_method": true, "net_moment_μB_per_formula_unit": 0.0, "dimensions_of_bonding": 3, "is_polar": false, "nearest_neighbours_Å": {"Ni–O": 1.7, "K–O": 2.71}, "neighbours": {"K": "5 O (1 at 2.71 and 4 at 2.79 Å) [KO₅ square pyramid]", "Ni": "2 O at 1.70 Å (180° apart)", "O": "1 Ni at 1.70 Å and 5 K (1 at 2.71 and 4 at 2.79 Å)"}, "shortest_distances_of_other_pairs_Å": {"K–Ni": 3.42, "K–K": 3.66, "Ni–Ni": 3.91}, "lowest_mixture_of_other_formulas": [{"formula": "K9Ni2O7", "space_group": "P2_13", "share_of_atoms": 0.8, "formation_energy_eV_per_atom": -1.306, "structure_is_from": "the Materials Project"}, {"formula": "NiO", "space_group": "Fm-3m", "share_of_atoms": 0.178, "formation_energy_eV_per_atom": -1.234, "structure_is_from": "the Materials Project"}, {"formula": "Ni", "share_of_atoms": 0.022}], "energy_above_that_mixture_meV_per_atom": -27}, "measured": ["Measured at an unlisted temperature: a = 3.953 Å and c = 12.838 Å (Documenta Chemica Yugoslavica. Croatica Chemica Acta 57, 537, 1984; COD 1530497). The relaxed volume is 1.9% smaller. In the measured cell, the relaxed fractional coordinates put every atom within 0.01 Å of its measured place.", "Measured: volume 20.06 Å³/atom (diffraction)."], "notes_on_the_results": {"notes": ["Another structure of this formula, one built by analogy with a form of K₂PdO₂, in space group Immm, lies 29 meV per atom above the crystal.", "The relaxed crystal is itself among the listed phases, one from the Materials Project, and the Materials Project or the COD lists a sample in its space group.", "The lowest calculated mixture of competing phases rests on the fitted energy of Ni, with which that metal's compounds are usually off by 0.1 eV for each of its atoms, and seldom by over 0.3. Alloys and other metal-rich compounds of Ni are left out in r²SCAN+U, and one of them might lower the mixture.", "Occupations of the d shells' natural orbitals, out of 1 for each spin, with U = 2.4 eV on Ni: Ni, majority 1.00 × 4, 0.87 and minority 0.99 × 2, 0.84, 0.32 × 2."]}, "run_times": {"relaxation_and_ground_state": ["r²SCAN+U single point, 9 runs (spin-polarised): from 5 s (5 atoms, 75 k-points, light settings) to 20 s (10 atoms, 200 k-points) on 4 vCPUs (AMD EPYC), summing to 74 s.", "r²SCAN+U relaxation (5 atoms, 100 k-points, spin-polarised, 5 steps): 9 s on 4 vCPUs (AMD EPYC).", "r²SCAN+U single point (5 atoms, 75 k-points, light settings): 3 s on 4 vCPUs (AMD EPYC).", "r²SCAN+U single point with band energies, 2 runs (10 atoms, 200 k-points, spin-polarised): 9 s (bands at 23 k-points) and 10 s (bands at 59 k-points) on 16 vCPUs (AMD EPYC).", "Together these used 11 vCPU-minutes."]}}